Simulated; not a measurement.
{"formula": "YAl3(BO3)4", "space_group": "R32", "property": "the elastic constants, and the bulk, shear and Young's moduli", "method": {"name": "small strains, starting from the crystal as relaxed in vdW-DF2", "program": "VASP 6.6.1", "run_in": "vdW-DF2", "as_run": ["These runs relaxed the crystal again, and strained it, with the PAW file Y_sv.", "VASP strained the relaxed crystal, in vdW-DF2."], "by_quantity": ["bulk modulus: vdW-DF2, Hill's mean"], "in_general": "The cell is strained slightly along each independent direction, its atoms are relaxed, and the elastic constants are read from the stresses, in the ground state's own method and magnetic order. The moduli are Hill's means for a dense polycrystal at 0 K. They say how a perfect crystal gives at first, and nothing of when it yields or breaks. Our DFT code, VASP or ABINIT gives the forces and stresses, and our own scripts fit the constants to them. Outside our DFT code they also relax the atoms, and they correct VASP's stress for its cutoff."}, "notes": ["VASP strained the relaxed crystal, in vdW-DF2."], "structure": {"cell": {"a": 9.428, "c": 7.408}, "sites": [["Y", "3a", 0, 0, 0], ["Al", "9d", 0.4455, 0, 0], ["B", "3b", 0, 0, 0.5], ["B", "9e", 0.5561, 0, 0.5], ["O", "9e", 0.1481, 0, 0.5], ["O", "9e", 0.4084, 0, 0.5], ["O", "18f", 0.0315, 0.8152, 0.1883]], "relaxed_in": "vdW-DF2", "starting_structure": "a calculated one from the Materials Project"}, "values": {"bulk_modulus_in_GPa": 179, "shear_modulus_in_GPa": 84, "Young's_modulus_in_GPa": 218}, "notes_on_the_results": {"notes": ["Elastic constants in GPa (atoms relaxed under strains of about 1%, x along a and y in the plane of a and b): C₁₁ = 368, C₁₂ = 182, C₁₃ = 82.2, C₃₃ = 249, C₄₄ = 67.4, C₁₄ = 16.8.", "A polycrystal, by Hill's mean: bulk modulus 179 GPa, shear modulus 84.1 GPa, Young's modulus 218 GPa, Poisson's ratio 0.30.", "These runs relaxed the crystal again, and strained it, with the PAW file Y_sv. The structure given here is from a relaxation with Y_sv_GW, and its volume is within 0.1% of theirs."]}, "run_times": {"this_calculation": ["VASP, vdW-DF2 single point for the elastic constants, 2 runs (20 atoms): 39 s (3×3×3 k-mesh, spin-polarised, light settings) and 48 s (100 k-points) on 32 vCPUs (AMD EPYC).", "VASP, vdW-DF2 relaxation for the elastic constants (20 atoms, 3×3×3 k-mesh, 4 steps): 81 s on 32 vCPUs (AMD EPYC).", "The learned potential PET-OMat, finite-difference Hessian to precondition DFT's relaxation for the elastic constants, 5 runs (20 atoms): 13 to 16 s each on 4 vCPUs, summing to 70 s.", "VASP, vdW-DF2 relaxation in a fixed cell for the elastic constants, 5 runs (20 atoms, 100 k-points): from 60 s (2 steps) to 3.8 min (4 steps) on 32 vCPUs (AMD EPYC), summing to 15 min.", "Together these used 9.3 vCPU-hours."]}}